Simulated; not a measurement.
{"material": "Al₀.₈₁₂₅Ga₀.₁₈₇₅P/ZnS₀.₈₁₂₅Se₀.₁₈₇₅ on ZnS₀.₈₁₂₅Se₀.₁₈₇₅(110)", "family": "junctions between semiconductors of different families", "design": {"substrate": "ZnS0.8125Se0.1875", "face": "110", "first": "Al0.8125Ga0.1875P", "second": "ZnS0.8125Se0.1875"}, "junction": "Al₀.₈₁₂₅Ga₀.₁₈₇₅P/ZnS₀.₈₁₂₅Se₀.₁₈₇₅ on ZnS₀.₈₁₂₅Se₀.₁₈₇₅(110)", "substrate": "ZnS0.8125Se0.1875", "face": "110", "method": "VASP. Each layer is strained to the substrate's lattice and relaxed in r²SCAN+rVV10. Its band edges are HSE06's, plus the shift that spin–orbit coupling gives the valence edge in r²SCAN. A superlattice of the two, relaxed in r²SCAN, lines them up. An alloy's conduction edge is the centre of its lowest unfolded valley. Its valence edge comes from the centre of its cell's three top levels, split again by the standard three-band formula, with its parents' calculated splitting under this strain and the cell's own strength of spin–orbit coupling.", "check_against_measurements": {"summary": "Against 14 measured junctions between families, the barrier for holes missed by 0.38 eV on average and by up to 0.75. Ten have germanium or its tin alloy as one side, six of them from one laboratory, and all ten steps came out too large in size. Only two join a III–V to a II–VI, and both came out about 0.2 eV too small. The other two, with silicon and copper chloride, came out 0.6 eV too small, and silicon-rich layers were left out of these rules after that was seen. Ten were measured on (001), where the offset depends on the interface's make-up, and all were calculated on (110). Barriers for electrons missed by 0.34 on average, their changes were no better than predicting none, and the gaps weren't scored.", "properties": {"barrier for holes": {"bar": "missed, with values 0.38 eV off on average against a bar of 0.34, though its error in a change is 0.17 where predicting no change has 0.49", "least_change_taken_as_resolved": "0.65 eV"}}, "failed": {"barrier for electrons": "an error in a change of 0.34 eV, against a bar of 0.17 and 0.33 for predicting no change"}}, "limits": "The atoms are at rest and the interfaces abrupt. Each layer is taken as coherent and uniform, whether or not it could be grown so. This method's gaps are mostly too small, by up to about 0.3 eV in cubic III–V compounds, 0.5 in cubic II–VI ones and 0.9 in ZnO, so it can close a narrow gap that is really open. Real interfaces between families mix and dope each other, which is left out. Against the centre of the top levels in cells of 256 atoms, in r²SCAN without spin–orbit coupling, an alloy's valence edge was mostly within 0.04 eV, but up to 0.12 too low in alloys of very unlike anions, whose highest, partly localised level lay up to 0.18 above it. The small cell also mixes the valleys, so the conduction edge can lie 0.3 eV above the cell's lowest level, and is then uncertain by about 0.1.", "definition": "A barrier is the step in energy that a carrier meets in passing from the first layer into the second, as the mean of the superlattice's two interfaces. For electrons it is the second layer's conduction edge less the first's, and for holes the first layer's valence edge less the second's.", "barriers_eV": {"HSE06": {"electrons": 0.317, "holes": 0.648}, "HSE06 with spin–orbit coupling": {"electrons": 0.317, "holes": 0.603}}, "alignment_as_calculated": "of type I, with both carriers in the first layer, though its smaller barrier is near enough to zero for the method's error to change the type", "first_layer": {"material": "Al0.8125Ga0.1875P", "cell": "one special quasirandom structure of 32 atoms", "unstrained_a_by_Vegards_law_A": 5.458, "mean_strain_in_plane_percent": -0.64, "strain_along_growth_axis_percent": 0.42, "mean_tensile_stress_in_plane_GPa": -1.3, "mean_bond_lengths_A": {"Al–P": 2.357, "Ga–P": 2.357}, "band_gap_eV": {"HSE06": 2.179, "HSE06 with spin–orbit coupling": 2.166}, "HSE06_valleys_above_conduction_edge_eV": {"X": [0.05, 0.04, 0.0], "Δ": [0.19, 0.19, 0.15], "L": [1.26, 1.26, 1.15, 1.15], "Γ": [1.75]}, "splitting_of_top_two_valence_bands_from_its_parents_under_this_strain_eV": 0.038, "small_cells_own_highest_level_above_the_valence_edge_eV": -0.002, "structure_before_relaxing": {"cell_A": [[7.669, 0.0, 0.0], [0.0, 10.846, 0.0], [0.0, 0.0, 7.749]], "symbols": ["Al", "P", "Al", "P", "Al", "P", "Al", "P", "Al", "P", "Al", "P", "Al", "P", "Al", "P", "Al", "P", "Al", "P", "Ga", "P", "Ga", "P", "Al", "P", "Al", "P", "Ga", "P", "Al", "P"], "positions_A": [[0.0, 0.0, 0.969], [0.0, 1.356, 2.906], [1.917, 2.712, 2.906], [1.917, 4.067, 0.969], [0.0, 0.0, 4.843], [0.0, 1.356, 6.78], [1.917, 2.712, 6.78], [1.917, 4.067, 4.843], [0.0, 5.423, 0.969], [0.0, 6.779, 2.906], [1.917, 8.134, 2.906], [1.917, 9.49, 0.969], [0.0, 5.423, 4.843], [0.0, 6.779, 6.78], [1.917, 8.134, 6.78], [1.917, 9.49, 4.843], [3.835, 0.0, 0.969], [3.835, 1.356, 2.906], [5.752, 2.712, 2.906], [5.752, 4.067, 0.969], [3.835, 0.0, 4.843], [3.835, 1.356, 6.78], [5.752, 2.712, 6.78], [5.752, 4.067, 4.843], [3.835, 5.423, 0.969], [3.835, 6.779, 2.906], [5.752, 8.134, 2.906], [5.752, 9.49, 0.969], [3.835, 5.423, 4.843], [3.835, 6.779, 6.78], [5.752, 8.134, 6.78], [5.752, 9.49, 4.843]]}, "structure_after_relaxing": {"cell_A": [[7.669, 0.0, 0.0], [0.0, 10.846, 0.0], [0.0, 0.0, 7.751]], "symbols": ["Al", "P", "Al", "P", "Al", "P", "Al", "P", "Al", "P", "Al", "P", "Al", "P", "Al", "P", "Al", "P", "Al", "P", "Ga", "P", "Ga", "P", "Al", "P", "Al", "P", "Ga", "P", "Al", "P"], "positions_A": [[-0.001, 0.005, 0.969], [-0.0, 1.352, 2.908], [1.919, 2.716, 2.908], [1.918, 4.061, 0.969], [-0.002, 0.007, 4.845], [-0.0, 1.353, 6.781], [1.918, 2.718, 6.78], [1.917, 4.063, 4.844], [-0.0, 5.426, 0.968], [-0.001, 6.774, 2.908], [1.919, 8.139, 2.908], [1.918, 9.486, 0.968], [0.0, 5.428, 4.846], [0.0, 6.776, 6.781], [1.919, 8.139, 6.78], [1.917, 9.488, 4.845], [3.837, 0.003, 0.969], [3.834, 1.351, 2.907], [5.75, 2.714, 2.908], [5.751, 4.061, 0.969], [3.836, 0.006, 4.846], [3.833, 1.352, 6.783], [5.749, 2.716, 6.779], [5.753, 4.063, 4.844], [3.835, 5.425, 0.967], [3.835, 6.773, 2.906], [5.75, 8.139, 2.909], [5.751, 9.484, 0.969], [3.836, 5.426, 4.846], [3.835, 6.774, 6.782], [5.75, 8.139, 6.78], [5.752, 9.486, 4.845]]}}, "second_layer": {"material": "ZnS0.8125Se0.1875", "cell": "one special quasirandom structure of 32 atoms", "unstrained_a_by_Vegards_law_A": 5.423, "mean_strain_in_plane_percent": 0.0, "strain_along_growth_axis_percent": -0.03, "mean_tensile_stress_in_plane_GPa": 0.0, "mean_bond_lengths_A": {"Zn–S": 2.332, "Zn–Se": 2.422}, "band_gap_eV": {"HSE06": 3.143, "HSE06 with spin–orbit coupling": 3.086}, "HSE06_valleys_above_conduction_edge_eV": {"Γ": [0.0], "X": [1.02, 1.02, 1.02], "Δ": [1.15, 1.15, 1.16], "L": [1.19, 1.19, 1.19, 1.19]}, "splitting_of_top_two_valence_bands_from_its_parents_under_this_strain_eV": 0.0, "small_cells_own_highest_level_above_the_valence_edge_eV": 0.046, "structure_before_relaxing": {"cell_A": [[7.669, 0.0, 0.0], [0.0, 10.846, 0.0], [0.0, 0.0, 7.669]], "symbols": ["Zn", "S", "Zn", "S", "Zn", "S", "Zn", "S", "Zn", "S", "Zn", "S", "Zn", "S", "Zn", "Se", "Zn", "S", "Zn", "S", "Zn", "S", "Zn", "Se", "Zn", "S", "Zn", "S", "Zn", "S", "Zn", "Se"], "positions_A": [[0.0, 0.0, 0.959], [0.0, 1.356, 2.876], [1.917, 2.712, 2.876], [1.917, 4.067, 0.959], [0.0, 0.0, 4.793], [0.0, 1.356, 6.711], [1.917, 2.712, 6.711], [1.917, 4.067, 4.793], [0.0, 5.423, 0.959], [0.0, 6.779, 2.876], [1.917, 8.134, 2.876], [1.917, 9.49, 0.959], [0.0, 5.423, 4.793], [0.0, 6.779, 6.711], [1.917, 8.134, 6.711], [1.917, 9.49, 4.793], [3.835, 0.0, 0.959], [3.835, 1.356, 2.876], [5.752, 2.712, 2.876], [5.752, 4.067, 0.959], [3.835, 0.0, 4.793], [3.835, 1.356, 6.711], [5.752, 2.712, 6.711], [5.752, 4.067, 4.793], [3.835, 5.423, 0.959], [3.835, 6.779, 2.876], [5.752, 8.134, 2.876], [5.752, 9.49, 0.959], [3.835, 5.423, 4.793], [3.835, 6.779, 6.711], [5.752, 8.134, 6.711], [5.752, 9.49, 4.793]]}, "structure_after_relaxing": {"cell_A": [[7.669, 0.0, 0.0], [0.0, 10.846, 0.0], [0.0, 0.0, 7.667]], "symbols": ["Zn", "S", "Zn", "S", "Zn", "S", "Zn", "S", "Zn", "S", "Zn", "S", "Zn", "S", "Zn", "Se", "Zn", "S", "Zn", "S", "Zn", "S", "Zn", "Se", "Zn", "S", "Zn", "S", "Zn", "S", "Zn", "Se"], "positions_A": [[0.006, -0.013, 0.958], [0.012, 1.375, 2.842], [1.917, 2.728, 2.866], [1.917, 4.065, 0.958], [-0.0, 0.107, 4.792], [0.012, 1.375, 6.742], [1.917, 2.728, 6.718], [1.917, 4.065, 4.792], [0.004, 5.39, 0.958], [0.009, 6.76, 2.845], [1.917, 8.095, 2.804], [1.917, 9.496, 0.958], [0.06, 5.472, 4.792], [0.009, 6.76, 6.739], [1.917, 8.095, 6.78], [1.917, 9.486, 4.792], [3.829, -0.013, 0.958], [3.823, 1.375, 2.842], [5.752, 2.676, 2.808], [5.752, 4.071, 0.958], [3.835, 0.107, 4.792], [3.823, 1.375, 6.742], [5.752, 2.676, 6.775], [5.752, 4.069, 4.792], [3.831, 5.39, 0.958], [3.826, 6.76, 2.845], [5.752, 8.082, 2.811], [5.752, 9.494, 0.958], [3.775, 5.472, 4.792], [3.826, 6.76, 6.739], [5.752, 8.082, 6.772], [5.752, 9.485, 4.792]]}}, "superlattice_before_relaxing": {"cell_A": [[7.669, 0.0, 0.0], [0.0, 10.846, 0.0], [0.0, 0.0, 30.836]], "symbols": ["Al", "P", "Al", "P", "Al", "P", "Al", "P", "Al", "P", "Al", "P", "Al", "P", "Al", "P", "Al", "P", "Al", "P", "Ga", "P", "Ga", "P", "Al", "P", "Al", "P", "Ga", "P", "Al", "P", "Al", "P", "Al", "P", "Al", "P", "Al", "P", "Al", "P", "Al", "P", "Al", "P", "Al", "P", "Al", "P", "Al", "P", "Ga", "P", "Ga", "P", "Al", "P", "Al", "P", "Ga", "P", "Al", "P", "Zn", "S", "Zn", "S", "Zn", "S", "Zn", "S", "Zn", "S", "Zn", "S", "Zn", "S", "Zn", "Se", "Zn", "S", "Zn", "S", "Zn", "S", "Zn", "Se", "Zn", "S", "Zn", "S", "Zn", "S", "Zn", "Se", "Zn", "S", "Zn", "S", "Zn", "S", "Zn", "S", "Zn", "S", "Zn", "S", "Zn", "S", "Zn", "Se", "Zn", "S", "Zn", "S", "Zn", "S", "Zn", "Se", "Zn", "S", "Zn", "S", "Zn", "S", "Zn", "Se"], "positions_A": [[7.668, 0.005, 0.969], [7.669, 1.352, 2.908], [1.919, 2.716, 2.908], [1.918, 4.061, 0.969], [7.668, 0.007, 4.845], [7.669, 1.353, 6.781], [1.918, 2.718, 6.78], [1.917, 4.063, 4.844], [7.669, 5.426, 0.968], [7.668, 6.774, 2.908], [1.919, 8.139, 2.908], [1.918, 9.486, 0.968], [0.0, 5.428, 4.846], [0.0, 6.776, 6.781], [1.919, 8.139, 6.78], [1.917, 9.488, 4.845], [3.837, 0.003, 0.969], [3.834, 1.351, 2.907], [5.75, 2.714, 2.908], [5.751, 4.061, 0.969], [3.836, 0.006, 4.846], [3.833, 1.352, 6.783], [5.749, 2.716, 6.779], [5.753, 4.063, 4.844], [3.835, 5.425, 0.967], [3.835, 6.773, 2.906], [5.75, 8.139, 2.909], [5.751, 9.484, 0.969], [3.836, 5.426, 4.846], [3.835, 6.774, 6.782], [5.75, 8.139, 6.78], [5.752, 9.486, 4.845], [7.668, 0.005, 8.72], [7.669, 1.352, 10.659], [1.919, 2.716, 10.659], [1.918, 4.061, 8.72], [7.668, 0.007, 12.596], [7.669, 1.353, 14.532], [1.918, 2.718, 14.531], [1.917, 4.063, 12.595], [7.669, 5.426, 8.719], [7.668, 6.774, 10.659], [1.919, 8.139, 10.66], [1.918, 9.486, 8.719], [0.0, 5.428, 12.598], [0.0, 6.776, 14.533], [1.919, 8.139, 14.531], [1.917, 9.488, 12.596], [3.837, 0.003, 8.72], [3.834, 1.351, 10.658], [5.75, 2.714, 10.659], [5.751, 4.061, 8.72], [3.836, 0.006, 12.597], [3.833, 1.352, 14.534], [5.749, 2.716, 14.53], [5.753, 4.063, 12.595], [3.835, 5.425, 8.718], [3.835, 6.773, 10.658], [5.75, 8.139, 10.66], [5.751, 9.484, 8.72], [3.836, 5.426, 12.597], [3.835, 6.774, 14.533], [5.75, 8.139, 14.531], [5.752, 9.486, 12.596], [0.006, 10.833, 16.461], [0.012, 1.375, 18.344], [1.917, 2.728, 18.368], [1.917, 4.065, 16.46], [7.669, 0.107, 20.294], [0.012, 1.375, 22.244], [1.917, 2.728, 22.22], [1.917, 4.065, 20.294], [0.004, 5.39, 16.461], [0.009, 6.76, 18.347], [1.917, 8.095, 18.306], [1.917, 9.496, 16.46], [0.06, 5.472, 20.294], [0.009, 6.76, 22.241], [1.917, 8.095, 22.282], [1.917, 9.486, 20.294], [3.829, 10.833, 16.461], [3.823, 1.375, 18.344], [5.752, 2.676, 18.311], [5.752, 4.071, 16.46], [3.835, 0.107, 20.294], [3.823, 1.375, 22.244], [5.752, 2.676, 22.277], [5.752, 4.069, 20.294], [3.831, 5.39, 16.461], [3.826, 6.76, 18.347], [5.752, 8.082, 18.313], [5.752, 9.494, 16.46], [3.775, 5.472, 20.294], [3.826, 6.76, 22.241], [5.752, 8.082, 22.274], [5.752, 9.485, 20.294], [0.006, 10.833, 24.128], [0.012, 1.375, 26.011], [1.917, 2.728, 26.035], [1.917, 4.065, 24.127], [7.669, 0.107, 27.961], [0.012, 1.375, 29.911], [1.917, 2.728, 29.887], [1.917, 4.065, 27.961], [0.004, 5.39, 24.128], [0.009, 6.76, 26.014], [1.917, 8.095, 25.973], [1.917, 9.496, 24.127], [0.06, 5.472, 27.961], [0.009, 6.76, 29.908], [1.917, 8.095, 29.949], [1.917, 9.486, 27.961], [3.829, 10.833, 24.128], [3.823, 1.375, 26.011], [5.752, 2.676, 25.977], [5.752, 4.071, 24.127], [3.835, 0.107, 27.961], [3.823, 1.375, 29.911], [5.752, 2.676, 29.944], [5.752, 4.069, 27.961], [3.831, 5.39, 24.128], [3.826, 6.76, 26.014], [5.752, 8.082, 25.98], [5.752, 9.494, 24.127], [3.775, 5.472, 27.961], [3.826, 6.76, 29.908], [5.752, 8.082, 29.941], [5.752, 9.485, 27.961]]}, "superlattice_after_relaxing": {"cell_A": [[7.669, 0.0, 0.0], [0.0, 10.846, 0.0], [0.0, 0.0, 30.836]], "symbols": ["Al", "P", "Al", "P", "Al", "P", "Al", "P", "Al", "P", "Al", "P", "Al", "P", "Al", "P", "Al", "P", "Al", "P", "Ga", "P", "Ga", "P", "Al", "P", "Al", "P", "Ga", "P", "Al", "P", "Al", "P", "Al", "P", "Al", "P", "Al", "P", "Al", "P", "Al", "P", "Al", "P", "Al", "P", "Al", "P", "Al", "P", "Ga", "P", "Ga", "P", "Al", "P", "Al", "P", "Ga", "P", "Al", "P", "Zn", "S", "Zn", "S", "Zn", "S", "Zn", "S", "Zn", "S", "Zn", "S", "Zn", "S", "Zn", "Se", "Zn", "S", "Zn", "S", "Zn", "S", "Zn", "Se", "Zn", "S", "Zn", "S", "Zn", "S", "Zn", "Se", "Zn", "S", "Zn", "S", "Zn", "S", "Zn", "S", "Zn", "S", "Zn", "S", "Zn", "S", "Zn", "Se", "Zn", "S", "Zn", "S", "Zn", "S", "Zn", "Se", "Zn", "S", "Zn", "S", "Zn", "S", "Zn", "Se"], "positions_A": [[7.672, 0.03, 0.997], [7.668, 1.429, 2.899], [1.918, 2.795, 2.919], [1.918, 4.119, 0.981], [7.668, 0.086, 4.845], [7.67, 1.432, 6.783], [1.917, 2.798, 6.793], [1.916, 4.14, 4.856], [7.671, 5.448, 1.011], [7.668, 6.858, 2.903], [1.918, 8.225, 2.936], [1.918, 9.543, 0.997], [0.0, 5.508, 4.845], [0.0, 6.854, 6.784], [1.919, 8.216, 6.799], [1.915, 9.567, 4.871], [3.832, 0.03, 0.999], [3.835, 1.429, 2.901], [5.75, 2.796, 2.936], [5.751, 4.122, 1.005], [3.835, 0.083, 4.848], [3.832, 1.431, 6.786], [5.749, 2.793, 6.797], [5.754, 4.141, 4.867], [3.832, 5.449, 1.012], [3.835, 6.858, 2.904], [5.75, 8.229, 2.926], [5.751, 9.544, 0.981], [3.837, 5.504, 4.847], [3.835, 6.853, 6.786], [5.751, 8.217, 6.797], [5.753, 9.565, 4.866], [7.669, 0.083, 8.72], [7.67, 1.429, 10.659], [1.918, 2.794, 10.675], [1.918, 4.139, 8.734], [7.671, 0.085, 12.596], [7.677, 1.398, 14.541], [1.918, 2.747, 14.514], [1.917, 4.142, 12.618], [7.67, 5.504, 8.72], [7.668, 6.849, 10.659], [1.918, 8.213, 10.67], [1.918, 9.564, 8.734], [0.003, 5.515, 12.605], [-0.001, 6.833, 14.544], [1.919, 8.162, 14.503], [1.916, 9.561, 12.61], [3.836, 0.081, 8.722], [3.833, 1.43, 10.657], [5.75, 2.791, 10.664], [5.751, 4.142, 8.732], [3.832, 0.084, 12.594], [3.826, 1.394, 14.544], [5.749, 2.708, 14.45], [5.753, 4.147, 12.598], [3.834, 5.503, 8.721], [3.836, 6.85, 10.657], [5.751, 8.216, 10.674], [5.752, 9.563, 8.735], [3.834, 5.513, 12.602], [3.836, 6.829, 14.547], [5.751, 8.168, 14.509], [5.752, 9.565, 12.614], [0.002, 10.843, 16.393], [0.012, 1.296, 18.349], [1.917, 2.646, 18.356], [1.919, 4.015, 16.444], [7.669, 0.028, 20.292], [0.012, 1.292, 22.242], [1.917, 2.648, 22.205], [1.917, 3.986, 20.279], [-0.007, 5.403, 16.375], [0.011, 6.672, 18.347], [1.917, 8.006, 18.281], [1.919, 9.439, 16.427], [0.058, 5.391, 20.292], [0.008, 6.68, 22.236], [1.917, 8.017, 22.259], [1.917, 9.406, 20.266], [3.835, 10.843, 16.394], [3.823, 1.296, 18.349], [5.753, 2.597, 18.274], [5.751, 4.012, 16.418], [3.835, 0.028, 20.292], [3.823, 1.292, 22.242], [5.752, 2.597, 22.252], [5.752, 3.986, 20.265], [3.843, 5.404, 16.375], [3.824, 6.673, 18.348], [5.752, 7.986, 18.295], [5.752, 9.434, 16.443], [3.777, 5.391, 20.292], [3.827, 6.68, 22.237], [5.752, 8.006, 22.249], [5.752, 9.405, 20.266], [0.005, 10.749, 24.126], [0.012, 1.288, 26.015], [1.917, 2.646, 26.022], [1.917, 3.984, 24.115], [7.669, 0.011, 27.959], [0.011, 1.32, 29.909], [1.917, 2.743, 29.957], [1.917, 3.977, 27.947], [0.002, 5.31, 24.125], [0.008, 6.676, 26.018], [1.917, 8.013, 25.964], [1.917, 9.411, 24.114], [0.057, 5.375, 27.958], [0.009, 6.705, 29.907], [1.917, 8.103, 30.028], [1.917, 9.393, 27.957], [3.83, 10.749, 24.126], [3.823, 1.288, 26.015], [5.752, 2.593, 25.967], [5.752, 3.985, 24.113], [3.835, 0.011, 27.96], [3.823, 1.32, 29.91], [5.752, 2.687, 30.03], [5.752, 3.973, 27.958], [3.833, 5.31, 24.125], [3.827, 6.676, 26.019], [5.752, 8.001, 25.968], [5.752, 9.408, 24.112], [3.778, 5.375, 27.959], [3.826, 6.705, 29.908], [5.752, 8.089, 30.017], [5.752, 9.392, 27.953]]}, "run_times": ["r²SCAN+rVV10 relaxation of a strained layer in VASP, 2 runs (32 atoms): 536 to 1,277 s each on 16 vCPUs (Intel Xeon).", "r²SCAN and HSE06 levels of a strained layer in VASP, 2 runs (32 atoms): 622 to 1,802 s each on 16 vCPUs (AMD EPYC, Intel Xeon).", "r²SCAN levels of a strained layer, without and with spin–orbit coupling, in VASP, 2 runs (32 atoms): 267 to 469 s each on 16 vCPUs (AMD EPYC, Intel Xeon).", "r²SCAN relaxation of the superlattice in VASP (128 atoms): 2,137 s on 60 vCPUs (AMD EPYC)."]}